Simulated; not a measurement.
{"formula": "Ba5Ga2Sn", "space_group": "I4/mcm", "property": "magnetic ground state among collinear orders", "method": {"name": "r²SCAN", "program": "dft", "known_error": "On metals with no moment on V to Ni or in an f shell in our tests, it told rightly whether a magnet has a net moment or is an antiferromagnet in 4 of 7, gave moments to 7 of 18 that have no magnetic order, and made weak magnets' moments several times too large. Its competing phases and elements may have used any of our builds. Put on one zero, their energies agreed within 0.13 meV per atom in nine of ten, but about one magnetic run in fifty ended in another state."}, "notes": ["The moments are spins alone, and a site's is that within a sphere whose radius is about 0.4 of its atom's shortest bond.", "A label such as Ba1 counts that element's sites, in the structure's order.", "The values with spin–orbit coupling rest on a further run, with no atom moved and the spins started along c. All the others leave it out.", "The polarisation is averaged over about 0.1 eV."], "caution": "Some of these results are doubtful; see the notes after them.", "structure": {"cell": {"a": 8.821, "c": 17.025}, "sites": [["Ba", "4c", 0, 0, 0], ["Ba", "16l", 0.1828, 0.6828, 0.1425], ["Ga", "8h", 0.3999, 0.8999, 0], ["Sn", "4a", 0, 0, 0.25]], "relaxed_in": "r²SCAN", "starting_structure": "a calculated one from the Alexandria database"}, "values": {"magnetic_order": "ferromagnetic", "kind_of_order_is_decided_in_this_method": false, "net_moment_μB_per_formula_unit": 1.65, "magnetisation_T": 0.058, "site_moments_μB": {"Ba1": 0.07, "Ba2": 0.08, "Ga": 0.05}, "spin_polarisation_at_fermi_level_percent": 63, "with_spin_orbit": {"net_spin_moment_μB_per_formula_unit": 1.52}, "without_it_on_the_same_k_points": {"net_spin_moment_μB_per_formula_unit": 1.52}, "list_of_orders": [{"order": "parallel spins", "energy_meV_per_magnetic_atom": 0}, {"order": "no moments", "energy_meV_per_magnetic_atom": 17.0}]}, "ground_state": {"method": "r²SCAN", "program": "dft", "energy_above_hull_meV_per_atom": 10}, "notes_on_the_results": {"notes": ["By their coarse meshes of k-points, the list's energies can be several meV off.", "The magnetic order is undecided, since the lowest states are too close to rank with confidence. One of them has a net moment of 0.4 μB per formula unit, and the values are for another. DFT often gives a metal weak moments that the real one lacks, so this one's may not be real.", "No state is clearly lower than this one, of those found from eight collinear starts. The list's distances and energies, per Ba or Ga atom, are from rougher runs with fewer k-points, on the structure relaxed from parallel spins. With the two compared states relaxed and with the full k-points, the best other state lies 17.6 meV per Ba or Ga atom higher. Most of the moment lies outside the spheres of the atoms that count as magnetic, so these energies aren't couplings between those atoms' spins. One rougher run, whose opposed spins are slight within the atomic spheres, ended 3.1 meV per Ba or Ga atom above parallel spins, and isn't counted among the other states. So parallel spins may lead by less or not at all."]}}